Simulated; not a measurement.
{"formula": "WMo5", "space_group": "Cmmm", "property": "electric field gradients and quadrupole couplings", "method": {"name": "r²SCAN", "program": "dft", "known_error": "In our tests on 74 crystals, 83 quadrupole couplings of various elements lay typically 10% from the measured ones, and within 25% four times in five, though small ones can be far off."}, "notes": ["Spin–orbit coupling is left out, which can move the gradients at and beside W. In our tests it moved some heavy elements' by next to nothing, and Bi's in Bi₂Se₃ by over half."], "caution": "Some of these results are doubtful; see the notes after them.", "values": {"sites": null}, "structure": {"cell": {"a": 4.463, "b": 13.374, "c": 3.153}, "sites": [["W", "2a", 0, 0, 0], ["Mo", "2c", 0.5, 0, 0.5], ["Mo", "4i", 0, 0.3333, 0], ["Mo", "4j", 0, 0.1669, 0.5]], "relaxed_in": "r²SCAN", "starting_structure": "a calculated one from the Alexandria database"}, "ground_state": {"method": "r²SCAN", "program": "dft", "energy_above_hull_meV_per_atom": 1, "magnetic_order": "none"}, "notes_on_the_results": {"notes": ["The gradients are for atoms at rest. Vzz is the tensor's principal value of largest size, in 10²¹ V/m², and η its asymmetry. C_Q is the size of eQVzz/h, for ⁹⁵Mo, which has spin 5/2 and Q = −22 mb (Stone, IAEA, INDC(NDS)-0833, 2021). A site's number counts its element's sites in the structure's order. None is given as a value, since a gradient at Mo didn't settle.", "At Mo1, Vzz = −1.39 along a and η = 0.94, so ⁹⁵Mo has C_Q = 0.738 MHz and its highest NQR line at 0.197 MHz. A coarser mesh of k-points changes it by 8%.", "The gradient at Mo2 didn't settle, since its Vzz of about −0.18 changes by 0.19 on a coarser mesh of k-points.", "The gradient at Mo3 didn't settle, since its Vzz of about +0.67 changes by 0.21 on a coarser mesh of k-points.", "By Löwdin's projections, Mo1's d orbitals hold 5.28 electrons, and dxy + dx²−y² − (dxz + dyz)/2 − dz² is −0.04, with z along the axis of Vzz. These counts move charge from anions to cations, so they compare only between sites with like neighbours, and to about 0.03 electron. A positive imbalance makes Vzz more positive, but uneven p orbitals, which aren't counted, often outweigh it.", "Vzz at other sites: W +0.68. Vzz at W is unsure, since it changes much with the k-points.", "At another element's site that isn't called unsure, a coarser mesh of k-points may change the gradient by up to a quarter, or by 0.04 × 10²¹ V/m² where it is small."]}, "run_times": {"this_property": ["r²SCAN single point with electric field gradients (6 atoms, 3,888 k-points): 16 s on 16 vCPUs (AMD EPYC).", "r²SCAN single point with electric field gradients (6 atoms, 1,920 k-points): 28 s on 4 vCPUs (AMD EPYC).", "r²SCAN single point (6 atoms, 936 k-points): 20 s on 4 vCPUs (AMD EPYC).", "Together these used 7.5 vCPU-minutes."]}}